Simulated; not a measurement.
{"formula": "Tl3Mg2SnF9", "space_group": "P-3m1", "property": "effective masses", "method": {"name": "r²SCAN without spin–orbit coupling or phonons, as the bare bands' conductivity masses, averaged over each edge's carriers at 300 K", "program": "The DFT code and BoltzTraP2 26.3.1"}, "notes": ["A carrier's mass is the harmonic mean over directions.", "The distance to the next band is the least at one k-point, among the states within 0.1 eV of the edge.", "Spin–orbit coupling on its heavy atoms can change the masses markedly.", "Coordinates of k are in the reciprocal axes of the conventional cell.", "The remaining notes are on the crystal's structure and ground state.", "Without spin–orbit coupling, the gap in r²SCAN of a halide of Tl or Pb is typically about 10% too narrow.", "With spin–orbit coupling a gap in r²SCAN is usually too narrow, so it needn't be nearer the real one than the gap without."], "caution": "Some of these results are doubtful; see the notes after them.", "values": {"electron_mass_mₑ": 1.0, "electron_masses_by_direction_mₑ": {"in the ab plane": 1.0, "along c": 0.98}, "electron_density_of_states_mass_mₑ": 2.6, "effective_density_of_conduction_states_at_300_K_per_cm3": 1.1e+20, "conduction_bottom_at": "near k = (0.31, 0.28, 0.5)", "distance_to_the_next_conduction_band_eV": 0.0, "hole_mass_mₑ": 11, "hole_masses_by_direction_mₑ": {"in the ab plane": 10, "along c": 12}, "hole_density_of_states_mass_mₑ": 11, "effective_density_of_valence_states_at_300_K_per_cm3": 8.7e+20, "valence_top_at": "K", "distance_to_the_next_valence_band_eV": 1.05}, "structure": {"cell": {"a": 5.947, "c": 7.561}, "sites": [["Tl", "1a", 0, 0, 0], ["Tl", "2d", "1/3", "2/3", 0.3178], ["Mg", "2d", "1/3", "2/3", 0.8521], ["Sn", "1b", 0, 0, 0.5], ["F", "3e", 0.5, 0, 0], ["F", "6i", 0.1777, 0.8223, 0.6979]], "relaxed_in": "r²SCAN", "starting_structure": "a calculated one from the Alexandria database"}, "ground_state": {"method": "r²SCAN", "program": "dft", "energy_above_hull_meV_per_atom": 49, "magnetic_order": "none"}, "notes_on_the_results": {"on_the_method": {"known_error": "We have no test on bands as narrow as its holes', whose masses depend strongly on the functional, and whose real carriers often hop as small polarons."}}, "run_times": {"this_property": ["r²SCAN single point with band energies, 3 runs (15 atoms, 48 k-points): from 8 s (bands at 1 k-point) to 17 s (bands at 39 k-points) on 4 vCPUs (Intel Xeon), summing to 40 s.", "r²SCAN single point with band energies, 4 runs (15 atoms, 48 k-points): from 8 s (bands at 193 k-points) to 15 s (bands at 320 k-points) on 16 vCPUs (Intel Xeon), summing to 51 s.", "BoltzTraP2, band interpolation and Boltzmann transport (15 atoms, 3 bands, 482 irreducible k-points): 13 s on 4 vCPUs (Intel Xeon).", "Together these used 17 vCPU-minutes."]}}